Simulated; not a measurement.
{"formula": "Fe2Pd5Cu", "space_group": "I4/mmm", "property": "plasma frequency and Fermi velocity", "method": {"name": "r²SCAN", "program": "The DFT code and BoltzTraP2 26.3.1", "known_error": "In our tests on 28 metals, its plasma frequencies missed the measured ones by 13% in the median and were mostly too high, most of all in the magnets Fe and FeSn, at 1.7 and 2.6 times the measured."}, "notes": ["BoltzTraP2 interpolated the bands from 585 irreducible k-points. The sums over the Fermi surface are at 300 K, without spin–orbit coupling. The plasma frequency is Drude's, unscreened. All electrons are taken to have one mean free path λ, which isn't calculated. Correlations that make electrons heavier are left out.", "These are the figures of the magnetic order that is given, and can change much with that order.", "The remaining notes are on the crystal's structure and ground state.", "r²SCAN puts the magnetic metals Cr, Fe and Co too low in energy beside many of their compounds, so one that has been made can seem unstable, most of all where that element is among its competing phases.", "r²SCAN can give a metal moments that are too large, or that the real one lacks, and can choose the wrong order."], "values": {"plasma_frequency_eV": 3.07, "rms_fermi_velocity_1e5_m_per_s": 3.83, "resistivity_times_mean_free_path_1e-16_ohm_m2": 23.8, "lowest_plasma_frequency_eV": 2.38, "highest_plasma_frequency_eV": 3.36, "resistivity_times_mean_free_path_along_best_axis_1e-16_ohm_m2": 19.8, "resistivity_times_mean_free_path_along_worst_axis_1e-16_ohm_m2": 40.1}, "structure": {"cell": {"a": 5.541, "c": 7.296}, "sites": [["Fe", "4c", 0, 0.5, 0], ["Pd", "2a", 0, 0, 0], ["Pd", "8f", 0.25, 0.25, 0.25], ["Cu", "2b", 0, 0, 0.5]], "relaxed_in": "r²SCAN", "starting_structure": "a calculated one from the Alexandria database"}, "ground_state": {"method": "r²SCAN", "program": "dft", "energy_above_hull_meV_per_atom": 21, "magnetic_order": "antiferromagnetic"}, "notes_on_the_results": {"notes": ["The plasma frequency is 3.36 eV in the ab plane and 2.38 along c, with a root mean square of 3.07. On their own k-mesh, these sums have 0.34 states per eV and atom at the Fermi level.", "The resistivity times λ is 19.8 × 10⁻¹⁶ Ω m² in the ab plane and 40.1 along c, with a harmonic mean of 23.8."]}, "run_times": {"this_property": ["r²SCAN single point with band energies, 11 runs (16 atoms, 392 k-points, spin-polarised): from 33 s (bands at 245 k-points) to 1.8 min (bands at 160 k-points) on 16 vCPUs, summing to 12 min.", "BoltzTraP2, band interpolation and Boltzmann transport, 4 runs (16 atoms, 20 bands): from 4 s (48 irreducible k-points) to 7 s (585 irreducible k-points) on 4 vCPUs (Intel Xeon), summing to 21 s.", "Together these used 3.2 vCPU-hours."]}}